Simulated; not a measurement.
{"formula": "KYPo2", "space_group": "R-3m", "property": "spin–orbit splittings at the band edges", "method": {"name": "r²SCAN with spin–orbit coupling", "program": "dft", "known_error": "In our tests on 11 semiconductors with no atom heavier than tellurium, r²SCAN's split-off energies were typically 5% under the measured ones (in Carrier and Wei, arXiv:cond-mat/0403409), while its gaps are usually too narrow, and its spin splittings have had only one test against measurement (Sakano et al., arXiv:1205.3005)."}, "notes": ["The bands, and so the gap, were made self-consistent with spin–orbit coupling, with no atom moved.", "The crystal has an inversion, which with time reversal keeps every level twofold, so no band's spins are split.", "Coordinates of k are in the reciprocal axes of the conventional cell.", "The remaining notes are on the crystal's structure and ground state.", "Nearly all the compounds of Po from which the hull is built are copies of like elements' compounds, so a missing competing phase is likelier than usual.", "Without spin–orbit coupling, the gap in r²SCAN+rVV10 of a compound of Pb, Bi or Po can be far wider than the real one, as it is in PbTe and Bi₂Te₃.", "With spin–orbit coupling a gap in r²SCAN+rVV10 is usually too narrow, so it needn't be nearer the real one than the gap without."], "structure": {"cell": {"a": 4.561, "c": 24.873}, "sites": [["K", "3a", 0, 0, 0], ["Y", "3b", 0, 0, 0.5], ["Po", "6c", 0, 0, 0.2381]], "relaxed_in": "r²SCAN+rVV10", "starting_structure": "a guess, made by putting other elements into another crystal's structure, with its cell estimated from like compounds, by learned potentials and a fit to DFT's volumes"}, "values": {"r²SCAN_gap_without_the_coupling_eV": 1.39, "r²SCAN_gap_with_the_coupling_eV": 0.59, "valence_top_at": "Γ", "conduction_bottom_at": "zone-boundary point k = (0, 0.5, 1)", "valence_spin_splitting_meV": 0, "valence_spin_splitting_coefficient_α_eV_Å": 0, "conduction_spin_splitting_meV": 0, "conduction_spin_splitting_coefficient_α_eV_Å": 0}, "ground_state": {"method": "r²SCAN+rVV10", "program": "dft", "energy_above_hull_meV_per_atom": 0, "magnetic_order": "none"}, "notes_on_the_results": {"notes": ["Without the coupling, the valence edge at Γ has three levels within 465 meV. With it, the second pair of levels there lies 356 meV lower than the first, and the third 1.87 eV lower. The closest fit to one threefold level has a split-off energy of 1.64 eV. That doesn't count as a value, since levels so far apart may be unrelated, and fit by chance.", "Without the coupling, the conduction edge isn't a threefold level that lies clear of the other bands, so it gets no split-off energy."]}, "run_times": {"this_property": ["r²SCAN single point, 2 runs (4 atoms): 5 s (64 k-points) and 15 s (256 k-points) on 4 vCPUs (Intel Xeon).", "r²SCAN single point with band energies, 4 runs (4 atoms, 64 k-points): from 5 s (bands at 6 k-points) to 11 s (bands at 14 k-points) on 4 vCPUs (Intel Xeon), summing to 35 s.", "r²SCAN+SOC single point with band energies (4 atoms, 64 k-points, with a search for the band edges over many further k-points): 39 s on 16 vCPUs (Intel Xeon).", "Together these used 14 vCPU-minutes."]}}